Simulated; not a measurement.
{"formula": "Sr2CdReO6", "space_group": "C2/m", "property": "effective masses", "method": {"name": "r²SCAN without spin–orbit coupling or phonons, as the bare bands' conductivity masses, averaged over each edge's carriers at 300 K", "program": "The DFT code and BoltzTraP2 26.3.1", "known_error": "We have no test on magnets or on bands as narrow as its holes', whose masses depend strongly on the functional, and whose real carriers often hop as small polarons."}, "notes": ["A carrier's mass is the harmonic mean over directions.", "The distance to the next band is the least at one k-point, among the states within 0.1 eV of the edge.", "Spin–orbit coupling on its heavy atoms can change the masses markedly.", "The moments are held in their order, which a real crystal may have lost at 300 K. Another order, even of nearly the same energy, can halve or double a heavy mass.", "Values are capped at 50 mₑ. A heavier mass is only rough, and the interpolation's noise can make it far too light.", "The remaining notes are on the crystal's structure and ground state.", "The magnetic orders were compared without spin–orbit coupling, which is strong on Re, and can change which is lowest.", "r²SCAN can choose the wrong magnetic order, or give one to a crystal that really has none."], "caution": "Some of these results are doubtful; see the notes after them.", "structure": {"cell": {"a": 9.901, "b": 5.781, "c": 5.841, "beta": 125.39}, "sites": [["Sr", "4i", 0.2476, 0, 0.7318], ["Cd", "2a", 0, 0, 0], ["Re", "2d", 0, 0.5, 0.5], ["O", "4i", 0.2785, 0, 0.1912], ["O", "8j", 0.051, 0.2649, 0.3219]], "relaxed_in": "r²SCAN", "starting_structure": "a calculated one from the Alexandria database"}, "values": {"electron_mass_mₑ": 2.8, "electron_masses_by_direction_mₑ": {"at 17° from the normal to the ab plane": 2.3, "along b": 2.5, "at 17° from a": 4.5}, "electron_density_of_states_mass_mₑ": 2.6, "effective_density_of_conduction_states_at_300_K_per_cm3": 1.1e+20, "distance_to_the_next_conduction_band_of_its_spin_eV": 0.22, "hole_mass_mₑ": 5.2, "hole_masses_by_direction_mₑ": {"along b": 2.0, "at 7° from c": 15, "at 7° from the normal to the bc plane": "over 50"}, "hole_density_of_states_mass_mₑ": 10, "effective_density_of_valence_states_at_300_K_per_cm3": 8e+20, "distance_to_the_next_valence_band_of_its_spin_eV": 2.42}, "ground_state": {"method": "r²SCAN", "program": "dft", "energy_above_hull_meV_per_atom": 29, "magnetic_order": "antiferromagnetic", "kind_of_order_is_decided_in_this_method": false}, "notes_on_the_results": {"notes": ["Holes: 2.02 mₑ along b, 15.0 at 7° from c and 91 at 7° from the normal to the bc plane, with a harmonic mean of 5.23. Their density-of-states mass, with all bands and valleys, is 10.1 mₑ. At the edge's own wavevector, the next band of its spin lies 2.62 eV lower. Among the states within 0.1 eV of the edge, that vertical distance falls to about 2.42 eV.", "The gap of these bands, 0.19 eV, is well under HSE06's, 1.39, but HSE06 can overstate the gaps of such compounds, so either may be the nearer.", "The real crystal may be a metal, without these band edges.", "The magnetic cell is twice as large as the crystal's primitive cell. That folds the bands, so the next band can be the same one, brought from another wavevector.", "The remaining notes are on the crystal's structure and ground state.", "The crystal's relaxation began in space group R-3 with 10 atoms in the primitive cell, and didn't keep that symmetry.", "Against the structure on which the magnetic orders were first compared, the lowest one's relaxation strains the crystal by up to 2.9% and shifts atoms by up to 0.33 Å.", "Without a U, the gap in r²SCAN of a compound with moments on an open d shell can be several times too narrow."]}, "run_times": {"this_property": ["r²SCAN single point with band energies, 6 runs (20 atoms, 256 k-points, spin-polarised): from 72 s (bands at 60 k-points) to 2.7 min (bands at 320 k-points) on 16 vCPUs (Intel Xeon), summing to 11 min.", "BoltzTraP2, band interpolation and Boltzmann transport (20 atoms, 8 bands, 406 irreducible k-points): 11 s on 4 vCPUs (AMD EPYC).", "Together these used 2.9 vCPU-hours."]}}